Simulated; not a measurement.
{"formula": "Na2In2SiS6", "space_group": "Cc", "property": "the gap and the moments in HISS, a hybrid with two range separations", "method": {"name": "a middle-range hybrid, starting from the crystal as relaxed in r²SCAN", "program": "dft", "run_in": "HISS", "in_general": "HISS has exact exchange only at middle range (Lucero et al., 2012). Spin–orbit coupling and zero-point motion are left out. Allowing for those, in our tests it usually beat HSE06 in main-group semiconductors above 1.5 eV (tetrahedral ones mostly within 0.3), copper and silver halides, and wide-gap ionic crystals, though there it stays too narrow. Narrower gaps were too wide, and transition-metal oxides' by up to 3 eV. The DFT code gives the levels and the moments, and our own scripts find the band edges among them.", "caveats": ["The authors of HISS fitted its three parameters partly to the band gaps of a small set of solids, and this crystal may have been among them."]}, "notes": ["The DFT code calculated the crystal as relaxed in r²SCAN, with no atom moved, in HISS, which has exact exchange only at middle range, on PBE: at most 36%, where two electrons are 0.8 Å apart, and none where they meet or are far apart."], "structure": {"cell": {"a": 12.023, "b": 7.901, "c": 12.318, "beta": 108.26}, "sites": [["Na", "4a", 0, 0.0718, 0], ["Na", "4a", 0.2199, 0.2915, 0.6811], ["In", "4a", 0.0433, 0.4116, 0.3175], ["In", "4a", 0.3606, 0.0524, 0.0157], ["Si", "4a", 0.2978, 0.2176, 0.2592], ["S", "4a", 0.0235, 0.279, 0.4901], ["S", "4a", 0.2235, 0.0071, 0.3188], ["S", "4a", 0.2243, 0.2354, 0.079], ["S", "4a", 0.256, 0.4432, 0.3359], ["S", "4a", 0.421, 0.2045, 0.6333], ["S", "4a", 0.4841, 0.2181, 0.3083]], "relaxed_in": "r²SCAN", "starting_structure": "a measured one from the Crystallography Open Database"}, "values": {"band_gap_by_HISS_in_eV": 3.99, "excess_of_the_least_direct_gap_over_the_band_gap_by_HISS_in_eV": 0}, "notes_on_the_results": {"notes": ["Band gap (HISS): 3.99 eV, direct, at Γ. r²SCAN's own gap is 2.85 eV, and direct."]}, "run_times": {"this_calculation": ["HISS single point with band energies (22 atoms, 24 k-points, bands at 2 k-points): 11 min on 32 vCPUs (Intel Xeon)."]}}